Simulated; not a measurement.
{"material": "amorphous Ti₇₃Pb₂₇ oxide", "nominal_atomic_percent": {"O": 63.37, "Pb": 9.89, "Ti": 26.74}, "how_its_cells_were_made": "The learned potential PET-MAD-S 1.6 cooled 6 melts of about 101 atoms (starting temperature 3100 to 3800 K) at 69 to 83 K/ps, with its pressure corrected to DFT's, to 45% of their starting temperature, and then to 300 K in a few ps. VASP, in r²SCAN+rVV10 without spin, then relaxed each glass's atoms and volume at 0 K. Springs kept the hot anions from pairing. So fast a quench leaves more disorder than a real glass has, and the composition may really crystallise or unmix.", "cell": "Number 4 of 6. One cell's values scatter about the glass's.", "atoms_in_the_cell": {"O": 64, "Pb": 10, "Ti": 27}, "structure": {"method": "A learned potential's quench, last relaxed in r²SCAN+rVV10 by our DFT code.", "cubic_cell_side_angstrom": 10.884, "positions_angstrom": {"O": [[5.16, 8.41, 9.23], [2.36, 10.23, 0.88], [6.91, 3.13, 3.69], [5.32, 6.49, 2.45], [1.06, 10.25, 3.05], [9.13, 2.08, 10.64], [6.75, 1.06, 9.14], [1.98, 0.79, 9.68], [8.46, 2.39, 7.64], [3.29, 4.15, 5.76], [1.11, 7.89, 0.99], [4.03, 2.42, 10.45], [6.73, 4.46, 6.75], [2.36, 8.96, 8.52], [9.76, 8.88, 1.91], [6.2, 10.81, 5.59], [9.81, 7.42, 10.01], [6.83, 4.59, 1.27], [3.95, 9.86, 6.73], [2.82, 0.09, 4.67], [5.06, 10.79, 3.45], [10.84, 2.06, 8.58], [0.41, 2.15, 5.87], [4.4, 3.73, 7.94], [8.37, 4.47, 9.08], [3.87, 7.05, 7.22], [1.85, 6.08, 8.67], [7.46, 0.74, 3.28], [0.85, 10.83, 7.27], [0.55, 4.94, 5.2], [3.42, 8.77, 2.7], [7.54, 9.39, 10.3], [7.08, 8.8, 2.49], [0.1, 7.55, 7.66], [10.34, 7.47, 4.05], [8.28, 9.06, 4.64], [4.66, 3.72, 2.46], [4.44, 5.12, 10.82], [4.32, 0.31, 9.1], [6.19, 3.37, 9.72], [1.8, 3.14, 3.53], [0.28, 5.53, 2.46], [4.95, 10.21, 0.37], [10.55, 4.71, 7.78], [3.68, 1.23, 1.93], [2.74, 5.73, 3.55], [9.01, 10.74, 7.86], [9.86, 2.43, 3.26], [4.58, 2.33, 4.68], [9.13, 3.63, 5.38], [10.63, 10.78, 0.23], [0.1, 5.41, 10.73], [0.75, 2.72, 0.59], [6.52, 9.85, 7.78], [1.78, 7.63, 5.45], [7.59, 6.23, 3.92], [3.28, 1.4, 7.06], [5.85, 1.93, 6.95], [5.4, 5.05, 4.79], [8.74, 6.6, 1.64], [8.66, 0.96, 5.69], [6.28, 7.56, 6.35], [6.17, 1.91, 1.22], [8.59, 6.12, 6.63]], "Pb": [[6.76, 7.28, 0.71], [1.95, 4.58, 1.03], [4.08, 7.41, 4.38], [8.35, 10.85, 0.99], [0.27, 9.45, 5.09], [9.37, 3.95, 1.34], [8.68, 8.47, 8.16], [3.43, 8.09, 0.52], [1.92, 3.5, 7.53], [5.46, 5.58, 8.84]], "Ti": [[4.27, 0.57, 5.63], [2.51, 10.78, 8.08], [0.04, 6.12, 8.88], [6.2, 5.07, 2.99], [5.12, 3.57, 6.15], [0.9, 6.24, 4.07], [0.55, 9.63, 1.44], [8.38, 2.26, 4.35], [7.97, 2.71, 9.38], [3.57, 0.61, 0.11], [7.03, 6.06, 5.7], [6.0, 10.07, 9.66], [5.02, 2.07, 8.79], [2.01, 7.53, 7.43], [10.24, 1.09, 7.18], [5.3, 3.68, 0.55], [3.08, 10.54, 2.87], [0.16, 3.24, 4.52], [3.33, 3.95, 3.95], [0.24, 1.51, 10.33], [5.01, 8.51, 7.4], [8.67, 7.85, 3.29], [8.84, 4.36, 7.2], [10.35, 6.96, 0.78], [6.84, 10.07, 3.94], [5.59, 1.74, 2.85], [7.31, 0.57, 7.09]]}}, "density": {"method": "The volume that VASP's r²SCAN+rVV10 gave after the learned potential's quench.", "known_error": "It was 4% from the measured density (root mean square) in 45 oxide glasses and dense films.", "g_per_cm3": 5.65}, "thermal_conductivity": {"method": "Calculated by the harmonic theory of Allen and Feldman, in r²SCAN+rVV10 without spin, by our plane-wave PAW DFT code. That relaxed the cell's atoms again at its volume, to 0.003 eV/Å, and found its force constants by perturbation theory, at 500 eV and Γ. They were interpolated to 4×4×4 wavevectors, with the long-ranged forces of the Born charges. A mode's diffusivity sums its couplings to the others by the heat flux, and we gave that sum's delta function a Gaussian's standard deviation of 1.1 meV, which is four spacings of the lower half of the modes. The modes have Bose–Einstein statistics, and the structure is frozen at every temperature. Anharmonicity, the long free paths of sound waves, any electrons' heat and a film's interfaces are left out.", "known_error": "It usually reads low, and it failed its check on films. For about 55 bulk oxide glasses at room temperature, it gave a median 0.8 of the measured value, and 0.65 to 1.1 for eight in ten. About a quarter of those were measured as diffusivities, which we multiplied by our own heat capacities. For 19 oxide and nitride films the median was 0.8 too, but that range was 0.5 to 1.6, and it predicted the changes between one laboratory's films no better than assuming none. In–Zn and In–Ga–Zn oxides read 0.45 to 0.75, and no oxide of Hf or Zr could be checked. Other temperatures are nearly unchecked, and the cold values can be much lower still, as Si₃N₄'s was at 100 K.", "cautions": ["Some of these results are doubtful; see the notes after them."], "at_300_k_w_per_m_k": 0.85, "along_x_y_and_z_at_300_k_w_per_m_k": [0.88, 0.756, 0.916], "by_temperature_w_per_m_k": {"100 K": 0.372, "150 K": 0.551, "200 K": 0.685, "250 K": 0.782, "300 K": 0.85, "400 K": 0.936, "500 K": 0.984, "600 K": 1.01}, "notes_on_the_results": {"cautions": ["In this cell, some interpolated modes away from Γ are imaginary, and are left out."]}}, "dielectric_response": {"method": "Perturbation theory in r²SCAN+rVV10 by our DFT code, on a shifted 2×2×2 mesh, with the ions' part from the harmonic modes at Γ. One soft mode can dominate that part in a cell.", "known_error": "These weren't themselves checked against measurements. In 356 oxide cells both constants were a median 2% above those of a method in VASP, whose static constant erred by about 25% against measured oxides. That one was 1.6 to 1.8 times too high for five of nine films with much La or Zr, and only 0.4 to 0.6 of the four highest measured constants, those of Nb₂O₅, SrTa₂O₆, LaLuO₃ and a bismuth borate.", "electronic_dielectric_constant": 5.55, "static_dielectric_constant": 33.7, "mean_born_charges_e": {"O": -2.66, "Pb": 3.45, "Ti": 5.03}}, "run_times": ["r²SCAN+rVV10 relaxation, perturbation theory with a field and Allen–Feldman sums in our DFT code (101 atoms): 585 s on 16 vCPUs (AMD EPYC)."]}